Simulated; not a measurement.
{"formula": "C13H13N3O5", "space_group": "P-1", "property": "spin–orbit splittings at the band edges", "method": {"name": "r²SCAN with spin–orbit coupling", "program": "dft", "known_error": "In our tests on 11 semiconductors with no atom heavier than tellurium, r²SCAN's split-off energies were typically 5% under the measured ones (in Carrier and Wei, arXiv:cond-mat/0403409), while its gaps are usually too narrow, and its spin splittings have had only one test against measurement (Sakano et al., arXiv:1205.3005)."}, "notes": ["The bands, and so the gap, were made self-consistent with spin–orbit coupling, with no atom moved.", "The crystal has an inversion, which with time reversal keeps every level twofold, so no band's spins are split.", "Coordinates of k are in the reciprocal axes of the conventional cell."], "caution": "The crystal's structure or ground state is in some doubt; see the notes after the results.", "values": {"r²SCAN_gap_without_the_coupling_eV": 1.45, "r²SCAN_gap_with_the_coupling_eV": 1.45, "valence_top_at": "near k = (0.5, 0.42, 0.4)", "conduction_bottom_at": "near k = (0.42, −0.08, 0.29)", "valence_spin_splitting_meV": 0, "valence_spin_splitting_coefficient_α_eV_Å": 0, "conduction_spin_splitting_meV": 0, "conduction_spin_splitting_coefficient_α_eV_Å": 0}, "structure": {"cell": {"a": 7.018, "b": 8.448, "c": 11, "alpha": 75.68, "beta": 87.18, "gamma": 82.87}, "sites": [["C", "2i", 0.1034, 0.0058, 0.287], ["C", "2i", 0.1153, 0.0404, 0.1551], ["C", "2i", 0.1382, 0.1254, 0.3492], ["C", "2i", 0.1594, 0.1913, 0.0872], ["C", "2i", 0.179, 0.2778, 0.2804], ["C", "2i", 0.1904, 0.3133, 0.1487], ["C", "2i", 0.2878, 0.5844, 0.5887], ["C", "2i", 0.298, 0.6498, 0.9059], ["C", "2i", 0.3057, 0.6818, 0.7727], ["C", "2i", 0.3357, 0.7728, 0.9636], ["C", "2i", 0.3453, 0.8347, 0.7009], ["C", "2i", 0.373, 0.9251, 0.8928], ["C", "2i", 0.3775, 0.9533, 0.7627], ["H", "2i", 0.0333, 0.7879, 0.3007], ["H", "2i", 0.0912, 0.6155, 0.1696], ["H", "2i", 0.0849, 0.9477, 0.1083], ["H", "2i", 0.1201, 0.3875, 0.783], ["H", "2i", 0.1307, 0.0973, 0.4508], ["H", "2i", 0.1643, 0.2204, 0.9857], ["H", "2i", 0.2048, 0.3718, 0.3272], ["H", "2i", 0.179, 0.6819, 0.5433], ["H", "2i", 0.2652, 0.4676, 0.57], ["H", "2i", 0.3395, 0.7455, 0.065], ["H", "2i", 0.3548, 0.8625, 0.5997], ["H", "2i", 0.3985, 1.0228, 0.935], ["H", "2i", 0.4302, 0.616, 0.5548], ["O", "2i", 0.0123, 0.3229, 0.7913], ["O", "2i", 0.0565, 0.8618, 0.3556], ["O", "2i", 0.2731, 0.5582, 0.7224], ["O", "2i", 0.4115, 0.1412, 0.5735], ["O", "2i", 0.4651, 0.2128, 0.7437], ["N", "2i", 0.2277, 0.4707, 0.0862], ["N", "2i", 0.2591, 0.4929, 0.9687], ["N", "2i", 0.421, 0.1128, 0.6886]], "relaxed_in": "r²SCAN+rVV10", "starting_structure": "a measured one from the Crystallography Open Database"}, "ground_state": {"method": "r²SCAN+rVV10", "program": "dft", "energy_above_hull_meV_per_atom": 358, "magnetic_order": "none"}, "notes_on_the_results": {"notes": ["Without the coupling, neither edge is a threefold level that lies clear of the other bands, so no split-off energy is given.", "The remaining notes are on the crystal's structure and ground state.", "Its volume ends 6% smaller than in the measured structure from which it began. The calculation leaves out thermal and zero-point expansion.", "In our tests on crystals of molecules, so narrow a gap in r²SCAN+rVV10 was typically 25 to 40% narrower than HSE06's, which may itself be too narrow."]}, "run_times": {"this_property": ["r²SCAN single point, 2 runs (68 atoms): 7 s (18 k-points) and 21 s (72 k-points) on 16 vCPUs (AMD EPYC).", "r²SCAN single point with band energies, 3 runs (68 atoms, 18 k-points): from 11 s (bands at 15 k-points) to 50 s (bands at 96 k-points) on 16 vCPUs, summing to 79 s.", "r²SCAN+SOC single point with band energies (68 atoms, 18 k-points, with a search for the band edges over many further k-points): 29 s on 16 vCPUs (AMD EPYC).", "Together these used 36 vCPU-minutes."]}}